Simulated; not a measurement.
{"formula": "Cd3MnTe4", "space_group": "Pmm2", "property": "magnetic ground state among collinear orders", "method": {"name": "r²SCAN+rVV10", "program": "dft", "known_error": "On insulators without a U in our tests, it told rightly whether a magnet has a net moment or is an antiferromagnet in 124 of 135, missed measured ordered moments by 0.4 μB on average, and gave an order to 9 of 22 that really have none. Its competing phases and elements may have used any of our builds. Put on one zero, their energies agreed within 0.13 meV per atom in nine of ten, but about one magnetic run in fifty ended in another state."}, "notes": ["The moments are spins alone, and a site's is that within a sphere whose radius is about 0.4 of its atom's shortest bond.", "The values with spin–orbit coupling rest on a further run, with no atom moved and the spins started along c. All the others leave it out.", "Without a U, the gap in r²SCAN+rVV10 of a compound with moments on an open d shell can be several times too narrow.", "With spin–orbit coupling a gap in r²SCAN+rVV10 is usually too narrow, so it needn't be nearer the real one than the gap without."], "caution": "Some of these results are doubtful; see the notes after them.", "structure": {"cell": {"a": 4.567, "b": 9.132, "c": 6.451}, "sites": [["Cd", "1a", 0, 0, 0], ["Cd", "2h", 0.5, 0.2545, 0.4976], ["Mn", "1b", 0, 0.5, 0.9946], ["Te", "1c", 0.5, 0, 0.744], ["Te", "1d", 0.5, 0.5, 0.7641], ["Te", "2g", 0, 0.2581, 0.2409]], "relaxed_in": "r²SCAN+rVV10", "starting_structure": "a calculated one from the Materials Project"}, "values": {"magnetic_order": "antiferromagnetic", "kind_of_order_is_decided_in_this_method": true, "net_moment_μB_per_formula_unit": 0.0, "site_moments_μB": {"Mn": [4.36, -4.36]}, "with_spin_orbit": {"sizes_of_spin_moments_μB": {"Mn": 4.36}}, "without_it_on_the_same_k_points": {"sizes_of_spin_moments_μB": {"Mn": 4.36}}, "list_of_orders": [{"order": "the ground state's order (spins opposed in all of the Mn–Mn pairs at 4.58 Å, none at 6.45 Å and all at 9.14 Å)", "energy_meV_per_magnetic_atom": -31}, {"order": "spins opposed in all of the Mn–Mn pairs at 4.58 Å, all at 6.45 Å and all at 9.14 Å", "energy_meV_per_magnetic_atom": -30}, {"order": "spins opposed in all of the Mn–Mn pairs at 4.58 Å, none at 6.45 Å and none at 9.14 Å", "energy_meV_per_magnetic_atom": -29}, {"order": "spins opposed in all of the Mn–Mn pairs at 4.58 Å, all at 6.45 Å and none at 9.14 Å", "energy_meV_per_magnetic_atom": -26}, {"order": "parallel spins", "energy_meV_per_magnetic_atom": 0}]}, "ground_state": {"method": "r²SCAN+rVV10", "program": "dft", "energy_above_hull_meV_per_atom": 9}, "notes_on_the_results": {"notes": ["By their coarse meshes of k-points, the list's energies can be several meV off.", "Spins are opposed in all of the Mn–Mn pairs at 4.57 Å and in none at 6.45 Å. The spins form alternating (110) layers, 4.1 Å apart.", "This is the lowest state found from eight collinear starts. The list's distances and energies, per Mn, are from rougher runs with fewer k-points, on the structure relaxed from parallel spins. With the two compared states relaxed and with the full k-points, this state lies 29 meV per Mn below parallel spins. The list leaves out further states, from −6.1 up.", "The ground state's band edges weren't searched for again with spin–orbit coupling, so its gap with that may be too wide."]}}